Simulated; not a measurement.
{"formula": "MgRh3Zn4", "space_group": "P4/mmm", "property": "relaxed structure and formation energy", "method": {"name": "r²SCAN", "program": "dft", "known_error": "On alloys and other crystals with few anions or none in our tests, it missed measured formation enthalpies by 0.05 eV per atom and volumes by 1.5% on average. Its competing phases and elements may have used any of our builds. Put on one zero, their energies agreed within 0.13 meV per atom in nine of ten, but about one magnetic run in fifty ended in another state."}, "notes": ["A learned potential took the relaxation's first steps, and DFT finished it. No distortion of lower symmetry was looked for, except any that an order of spins or orbitals brings, so the crystal may be unstable against one.", "The hull is built from a list of measured and predicted phases of these elements, in the same method. Most of those were relaxed by a learned potential and then loosely by DFT, which in a few left the potential's cell as it was.", "In our tests the cohesive energies of 22 transition metals missed by 0.4 eV per atom on average, and a compound carries its elements' errors in proportion.", "The states at the Fermi level are averaged over about 0.1 eV.", "A label such as Rh1 counts that element's sites, in the structure's order.", "The formation energy is relative to hcp Mg, fcc Rh and hcp Zn.", "Our list of phases has no other structure of this formula, so none was compared."], "values": {"formation_energy_eV_per_atom": -0.453, "energy_above_hull_meV_per_atom": 6, "cohesive_energy_eV_per_atom": 3.44, "band_gap_eV": 0.0, "states_at_fermi_level_per_eV_per_atom": 0.25, "unenhanced_sommerfeld_coefficient_mJ_per_K2_per_mol_of_atoms": 0.59, "density_g_per_cm3": 8.93, "volume_Å3_per_atom": 13.82, "magnetic_order": "none", "dimensions_of_bonding": 3, "is_polar": false, "nearest_neighbours_Å": {"Rh–Zn": 2.56, "Mg–Zn": 2.68}, "neighbours": {"Mg": "8 Zn at 2.68 Å and 6 Rh (4 at 3.01 and 2 at 3.05 Å)", "Rh1": "8 Zn at 2.56 Å, 4 Rh at 3.01 Å and 2 Mg at 3.05 Å", "Rh2": "8 Zn at 2.68 Å, 4 Mg at 3.01 Å and 2 Rh at 3.05 Å", "Rh3": "8 Zn at 2.56 Å and 6 Rh (4 at 3.01 and 2 at 3.05 Å)", "Zn": "6 Rh (4 at 2.56 and 2 at 2.68 Å), 2 Mg at 2.68 Å and 5 Zn (1 at 2.86 and 4 at 3.01 Å)"}, "lowest_mixture_of_other_formulas": [{"formula": "MgRh5Zn6", "space_group": "Immm", "share_of_atoms": 0.833, "formation_energy_eV_per_atom": -0.472, "structure_is_from": "Alexandria"}, {"formula": "Mg2RhZn3", "space_group": "R-3m", "share_of_atoms": 0.167, "formation_energy_eV_per_atom": -0.399, "structure_is_from": "Alexandria"}], "energy_above_that_mixture_meV_per_atom": 6}, "structure": {"cell": {"a": 4.257, "c": 6.102}, "sites": [["Mg", "1a", 0, 0, 0], ["Rh", "1b", 0, 0, 0.5], ["Rh", "1c", 0.5, 0.5, 0], ["Rh", "1d", 0.5, 0.5, 0.5], ["Zn", "4i", 0, 0.5, 0.2659]], "relaxed_in": "r²SCAN", "before_relaxation": {"source": "a calculated one from the Alexandria database", "space_group": "P4/mmm", "cell": {"a": 4.32, "c": 6.141}, "sites": [["Mg", "1a", 0, 0, 0], ["Rh", "1b", 0, 0, 0.5], ["Rh", "1c", 0.5, 0.5, 0], ["Rh", "1d", 0.5, 0.5, 0.5], ["Zn", "4i", 0, 0.5, 0.2646]]}}, "notes_on_the_results": {"notes": ["The relaxed crystal is itself among the listed phases, one from Alexandria.", "No lower state came from starting with parallel spins."]}, "run_times": {"relaxation_and_ground_state": ["The learned potential PET-MAD, first guess at the structure, which DFT may not use (8 atoms): 11 s on 4 vCPUs (AMD EPYC).", "r²SCAN single point, 5 runs (8 atoms): from 6 s (256 k-points, light settings) to 11 s (768 k-points) on 4 vCPUs (AMD EPYC), summing to 44 s.", "r²SCAN relaxation (8 atoms, 360 k-points, 5 steps): 13 s on 4 vCPUs (AMD EPYC).", "r²SCAN single point with band energies (8 atoms, 392 k-points, bands at 193 k-points): 14 s on 4 vCPUs (AMD EPYC).", "Together these used 5.5 vCPU-minutes."]}}